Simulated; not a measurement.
{"formula": "MgHgSe2", "space_group": "P3m1", "property": "piezoelectric response", "method": {"name": "r²SCAN+rVV10, from the Berry phases and stresses of strained cells, the Born charges and the vibrations at Γ, at 0 K, with the response to a field in r²SCAN", "program": "dft", "known_error": "In our tests of r²SCAN on three crystals like wurtzite, d₃₃ was 2 to 20% from the measured one, and a soft crystal's coefficients, or those whose electrons' and atoms' parts largely cancel, can be much further off."}, "notes": ["The coefficients are the independent ones of one domain, in Voigt's notation, with x along a and y in the plane of a and b. e is for a held strain, and d for a free crystal.", "The values leave out spin–orbit coupling.", "The remaining notes are on the crystal's structure and ground state.", "Without spin–orbit coupling, a narrow gap in r²SCAN+rVV10 of a compound of Sb, Te, Hg or Tl can be too wide as well as too narrow."], "values": {"largest_longitudinal_e_C_per_m2": 0.39, "largest_longitudinal_d_pC_per_N": 9.4, "largest_shear_d_pC_per_N": 16.3, "size_of_hydrostatic_d_pC_per_N": 0.5, "largest_longitudinal_g_mV_m_per_N": 92.9, "largest_thickness_coupling_k2_percent": 2.0, "largest_shear_thickness_coupling_k2_percent": 4.1, "largest_clamped_film_e31f_C_per_m2": 0.41, "largest_harvesting_figure_GPa": 1.7, "e_C_per_m2": {"e15": 0.19, "e22": -0.03, "e31": 0.23, "e33": -0.39}, "d_pC_per_N": {"d15": 16.2, "d22": -0.8, "d31": 4.9, "d33": -9.4}, "elastic_constants_GPa": {"C11": 71.7, "C12": 45.4, "C13": 37.1, "C33": 80.7, "C44": 11.7, "C14": 0.2}}, "structure": {"cell": {"a": 4.279, "c": 6.94}, "sites": [["Mg", "1a", 0, 0, 0], ["Hg", "1b", "1/3", "2/3", 0.4892], ["Se", "1a", 0, 0, 0.6283], ["Se", "1b", "1/3", "2/3", 0.106]], "relaxed_in": "r²SCAN+rVV10", "starting_structure": "a calculated one from the Open Quantum Materials Database"}, "ground_state": {"method": "r²SCAN+rVV10", "program": "dft", "energy_above_hull_meV_per_atom": 38, "magnetic_order": "none"}, "notes_on_the_results": {"notes": ["The longitudinal e is largest in size along c, at −0.39 C/m². Of that, +0.69 comes from the electrons with the atoms held, and −1.08 from the atoms' shifts.", "A plate's most nearly longitudinal thickness vibration has a coupling k² of up to 2.0%, with the plate's normal along c. Along it, the static permittivity with the cell held is 10.8, and the stiffness against stretching is 81 GPa. A shear thickness vibration's k² is up to 4.1%, with the normal along (x, y, z) = (0.00, −0.51, 0.86). Its motion is along (x, y, z) = (0.00, 0.91, 0.42), with an e of 0.27 C/m² in size and a stiffness at zero field of 17.4 GPa. The static permittivity along that normal is 11.4.", "In a film that its substrate holds in the plane, the transverse coefficient e₃₁,f, which is the charge on its faces for a stretch in the plane, is up to 0.41 C/m² in size, with the film's normal along c. With that normal, e₃₁,f is +0.41 C/m² for any stretch in the plane. Of the +0.41, −0.66 comes from the electrons with the atoms held, and +1.07 from the atoms' shifts. The harvesting figure e₃₁,f²/ε is up to 1.7 GPa, with the normal along c, where the film's relative permittivity is 11.0.", "In size, the largest longitudinal d is 9.4 pC/N, along c. The largest voltage coefficient g of a plate with electrodes on its faces, which is d over the free crystal's permittivity, both along its normal, is 92.9 mV m/N, along c. The largest shear coefficient of any cut is 16.3 pC/N in size, with the field along a, and the shear in a plane that contains the field. The hydrostatic coefficient, which is the polarisation that an equal pressure on all sides gives, is 0.5 pC/N in size. For a field along the polar axis, in whichever sense gives the larger result, the least of the three principal strain coefficients is −4.9 pC/N."]}, "run_times": {"this_property": ["r²SCAN+rVV10 finite-difference Γ-point phonons with their ground state (4 atoms, 450 k-points): 31 s on 16 vCPUs (AMD EPYC).", "r²SCAN DFPT permittivity and Born charges with their ground state (4 atoms, 450 k-points, further k-points of its own for the field's response): 24 s on 16 vCPUs (AMD EPYC).", "r²SCAN+rVV10 single point with Berry-phase polarisation, 5 runs (4 atoms, 847 k-points): 38 to 82 s each on 4 vCPUs (AMD EPYC), summing to 5.8 min.", "Together these used 38 vCPU-minutes."]}}